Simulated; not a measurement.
{"formula": "ZnS", "space_group": "R3m", "property": "relaxed structure and formation energy", "method": {"name": "r²SCAN", "program": "dft", "known_error": "On compounds other than oxides and halides in our tests, it missed measured formation enthalpies by 0.06 eV per atom and volumes by 1.6% on average. Its competing phases and elements may have used any of our builds. Put on one zero, their energies agreed within 0.13 meV per atom in nine of ten, but about one magnetic run in fifty ended in another state."}, "notes": ["A learned potential took the relaxation's first steps, and DFT finished it. No distortion of lower symmetry was looked for, except any that an order of spins or orbitals brings, so the crystal may be unstable against one.", "The hull is built from a list of measured and predicted phases of these elements, in the same method. Most of those were relaxed by a learned potential and then loosely by DFT, which in a few left the potential's cell as it was.", "A label such as Zn1 counts that element's sites, in the structure's order.", "The formation energy is relative to hcp Zn and orthorhombic S₈.", "The gap in r²SCAN is typically 20 to 30% too narrow, by our tests."], "structure": {"cell": {"a": 3.81, "c": 168.079}, "sites": [["Zn", "3a", 0, 0, 0], ["Zn", "3a", 0, 0, 0.0371], ["Zn", "3a", 0, 0, 0.0926], ["Zn", "3a", 0, 0, 0.1297], ["Zn", "3a", 0, 0, 0.1852], ["Zn", "3a", 0, 0, 0.2408], ["Zn", "3a", 0, 0, 0.2963], ["Zn", "3a", 0, 0, 0.3519], ["Zn", "3a", 0, 0, 0.4074], ["Zn", "3a", 0, 0, 0.4815], ["Zn", "3a", 0, 0, 0.5371], ["Zn", "3a", 0, 0, 0.5926], ["Zn", "3a", 0, 0, 0.6482], ["Zn", "3a", 0, 0, 0.7223], ["Zn", "3a", 0, 0, 0.7778], ["Zn", "3a", 0, 0, 0.8334], ["Zn", "3a", 0, 0, 0.8889], ["Zn", "3a", 0, 0, 0.9445], ["S", "3a", 0, 0, 0.0139], ["S", "3a", 0, 0, 0.051], ["S", "3a", 0, 0, 0.1065], ["S", "3a", 0, 0, 0.1436], ["S", "3a", 0, 0, 0.1991], ["S", "3a", 0, 0, 0.2547], ["S", "3a", 0, 0, 0.3102], ["S", "3a", 0, 0, 0.3658], ["S", "3a", 0, 0, 0.4213], ["S", "3a", 0, 0, 0.4954], ["S", "3a", 0, 0, 0.551], ["S", "3a", 0, 0, 0.6065], ["S", "3a", 0, 0, 0.662], ["S", "3a", 0, 0, 0.7361], ["S", "3a", 0, 0, 0.7917], ["S", "3a", 0, 0, 0.8473], ["S", "3a", 0, 0, 0.9028], ["S", "3a", 0, 0, 0.9584]], "relaxed_in": "r²SCAN", "before_relaxation": {"source": "a calculated one from the Materials Project", "space_group": "R3m", "cell": {"a": 3.874, "c": 168.974}, "sites": [["Zn", "3a", 0, 0, 0], ["Zn", "3a", 0, 0, 0.037], ["Zn", "3a", 0, 0, 0.0926], ["Zn", "3a", 0, 0, 0.1296], ["Zn", "3a", 0, 0, 0.1852], ["Zn", "3a", 0, 0, 0.2407], ["Zn", "3a", 0, 0, 0.2963], ["Zn", "3a", 0, 0, 0.3518], ["Zn", "3a", 0, 0, 0.4074], ["Zn", "3a", 0, 0, 0.4815], ["Zn", "3a", 0, 0, 0.537], ["Zn", "3a", 0, 0, 0.5926], ["Zn", "3a", 0, 0, 0.6482], ["Zn", "3a", 0, 0, 0.7222], ["Zn", "3a", 0, 0, 0.7778], ["Zn", "3a", 0, 0, 0.8333], ["Zn", "3a", 0, 0, 0.8889], ["Zn", "3a", 0, 0, 0.9444], ["S", "3a", 0, 0, 0.0139], ["S", "3a", 0, 0, 0.0509], ["S", "3a", 0, 0, 0.1064], ["S", "3a", 0, 0, 0.1435], ["S", "3a", 0, 0, 0.1991], ["S", "3a", 0, 0, 0.2546], ["S", "3a", 0, 0, 0.3102], ["S", "3a", 0, 0, 0.3657], ["S", "3a", 0, 0, 0.4213], ["S", "3a", 0, 0, 0.4954], ["S", "3a", 0, 0, 0.5509], ["S", "3a", 0, 0, 0.6065], ["S", "3a", 0, 0, 0.662], ["S", "3a", 0, 0, 0.7361], ["S", "3a", 0, 0, 0.7917], ["S", "3a", 0, 0, 0.8472], ["S", "3a", 0, 0, 0.9028], ["S", "3a", 0, 0, 0.9583]]}}, "values": {"formation_energy_eV_per_atom": -0.981, "energy_above_hull_meV_per_atom": 0, "cohesive_energy_eV_per_atom": 3.19, "band_gap_eV": 2.71, "gap_is_direct": true, "least_direct_gap_eV": 2.71, "density_g_per_cm3": 4.13, "volume_Å3_per_atom": 19.57, "magnetic_order": "none", "dimensions_of_bonding": 3, "is_polar": true, "nearest_neighbours_Å": {"Zn–S": 2.33}, "neighbours": {"Zn1, Zn2, Zn3, Zn4, Zn5, Zn6, Zn7, Zn8, Zn9, Zn10, Zn11, Zn12, Zn13, Zn14, Zn15, Zn16, Zn17 and Zn18": "4 S at 2.33 to 2.34 Å [ZnS₄ tetrahedron]", "S1, S2, S3, S4, S5, S6, S7, S8, S9, S10, S11, S12, S13, S14, S15, S16, S17 and S18": "4 Zn at 2.33 to 2.34 Å"}, "shortest_distances_of_other_pairs_Å": {"Zn–Zn": 3.81}, "lowest_mixture_of_other_formulas": [{"formula": "ZnS2", "space_group": "Pa-3", "share_of_atoms": 0.75, "formation_energy_eV_per_atom": -0.51, "structure_is_from": "the Materials Project"}, {"formula": "Zn", "share_of_atoms": 0.25}], "energy_above_that_mixture_meV_per_atom": -599}, "measured": ["Measured on ZnS (zincblende, F-43m): band gap 3.68 eV (300 K).", "Measured on ZnS (sphalerite, F-43m): band gap 3.67 eV.", "Measured on ZnS (β, F-43m): band gap 3.54 eV (300 K).", "Measured on ZnS (sphalerite, F-43m): band gap 3.6 eV.", "Measured on ZnS (cubic, F-43m): band gap 3.68 eV (298 K).", "Measured on ZnS (phase not stated): cohesive energy 3.16 eV per atom.", "Measured on ZnS (phase not stated): cohesive energy 3.18 eV per atom (bulk 3D crystal).", "Measured on ZnS (phase not stated): cohesive energy 3.18 eV per atom (printed per chemical bond, four bonds per atom pair).", "Measured on ZnS (wurtzite, P63mc): density 4.1 g/cm³ (synthetic).", "Measured on ZnS (phase not stated): density 4.079 g/cm³ (300 K).", "Measured on ZnS (phase not stated): density 4 g/cm³ (powder, typical pigment grade).", "Measured on ZnS (phase not stated): formation enthalpy -205.98 kJ/mol (298.15 K).", "Measured on ZnS (phase not stated): formation enthalpy -205.6 kJ/mol (298 K).", "Measured on ZnS (sphalerite, F-43m): formation enthalpy -206 kJ/mol, or -1.068 eV/atom (298 K).", "Measured: volume 19.78 Å³/atom (diffraction)."], "notes_on_the_results": {"notes": ["Through its 4 S, each Zn shares corners with 12 Zn (Zn–S–Zn 109 to 110°).", "Another structure of this formula, a measured one (COD 9000107) in space group F-43m, is level with the crystal, and has nearly the same volume.", "No moments survive from a start with parallel spins.", "The band gap is direct, at Γ."]}, "run_times": {"relaxation_and_ground_state": ["The learned potential PET-MAD, first guess at the structure, which DFT may not use (36 atoms): 14 s on 4 vCPUs (AMD EPYC).", "r²SCAN single point, 2 runs (36 atoms): 12 s (100 k-points) and 25 s (49 k-points, spin-polarised) on 16 vCPUs.", "r²SCAN relaxation (36 atoms, 49 k-points, 4 steps): 11 s on 16 vCPUs (AMD EPYC).", "r²SCAN single point with band energies, 2 runs (36 atoms, 49 k-points): 9 s (bands at 6 k-points) and 16 s (bands at 24 k-points) on 16 vCPUs (AMD EPYC).", "Together these used 20 vCPU-minutes."]}}